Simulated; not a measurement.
{"formula": "PbAl2(SeO3)4", "space_group": "P1", "property": "refractive index and optical absorption", "method": {"name": "r²SCAN by independent particles, moved to HSE06's gap, without excitons, local fields, phonons or spin–orbit coupling", "program": "dft", "known_error": "In our tests on 54 crystals with direct gaps over 1.2 eV, it missed the refractive index measured below the gap by 3% on average, while Abbe numbers were about a quarter too high, and absorption near the edge was often only half the measured."}, "notes": ["Local fields, which are strong in a molecule or a molecular ion, would lower the index most along its bonds, and can halve the birefringence. If p, d or f levels of Pb form a band edge, spin–orbit coupling mixes them, which can brighten a weak or forbidden transition, though not one that parity forbids, and can shrink the spread between polarisations.", "The onsets share the error of HSE06's gap. In our tests on 56 compounds of Tl, Pb or Bi, HSE06 without spin–orbit coupling missed the measured gap by 0.5 eV on average, and was usually too wide.", "Coordinates of k are in the reciprocal axes of the conventional cell.", "The remaining notes are on the crystal's structure and ground state.", "The gap in r²SCAN is typically 20 to 30% too narrow, by our tests.", "With spin–orbit coupling a gap in r²SCAN is usually too narrow, so it needn't be nearer the real one than the gap without."], "caution": "Some of these results are doubtful; see the notes after them.", "values": {"refractive_index_at_long_wavelengths": 1.91, "electronic_permittivity": 3.64, "refractive_index_at_589_nm": 1.94, "refractive_index_at_589_nm_by_polarisation": {"at 20° from b": 1.87, "at 29° from c": 1.97, "at 25° from a": 1.99}, "birefringence_at_long_wavelengths": 0.119, "birefringence_at_589_nm": 0.129, "abbe_number": 36, "onset_of_direct_absorption_at_1_per_μm_eV": 5.35, "onset_above_band_gap_eV": 0.08, "onset_of_direct_absorption_at_10_per_μm_eV": 5.61, "direct_absorption_at_589_nm_per_μm": 0, "efficiency_of_an_ideal_solar_cell_0.5_μm_thick_by_direct_absorption_percent": 0.0}, "structure": {"cell": {"a": 5.118, "b": 6.633, "c": 7.56, "alpha": 93.7, "beta": 91.05, "gamma": 94.69}, "sites": [["Pb", "1a", -0.0053, -0.0006, 0.0008], ["Al", "1a", 0.0765, 0.9873, 0.4883], ["Al", "1a", 0.5768, 0.4879, 0.9863], ["Se", "1a", 0.0647, 0.4347, 0.7331], ["Se", "1a", 0.0938, 0.5408, 0.2418], ["Se", "1a", 0.56, 0.7785, 0.6519], ["Se", "1a", 0.5838, 0.1944, 0.3239], ["O", "1a", 0.0666, 0.7081, 0.4154], ["O", "1a", 0.0871, 0.2677, 0.5576], ["O", "1a", 0.2518, 0.343, 0.8977], ["O", "1a", 0.2877, 0.0595, 0.2912], ["O", "1a", 0.3663, 0.9707, 0.6401], ["O", "1a", 0.4072, 0.6001, 0.1827], ["O", "1a", 0.524, 0.7317, 0.871], ["O", "1a", 0.6435, 0.2468, 0.1074], ["O", "1a", 0.7555, 0.3666, 0.798], ["O", "1a", 0.7861, 0.0041, 0.33], ["O", "1a", 0.8593, 0.9142, 0.6775], ["O", "1a", 0.9074, 0.6347, 0.0761]], "relaxed_in": "r²SCAN", "starting_structure": "a guess, made by putting other elements into another crystal's structure, and relaxing or resizing it with learned potentials"}, "ground_state": {"method": "r²SCAN", "program": "dft", "energy_above_hull_meV_per_atom": 0, "magnetic_order": "none"}, "notes_on_the_results": {"notes": ["Every transition is moved up by 0.95 eV, which makes the least direct gap 5.34 eV, as in HSE06. The band gap in HSE06 is 5.26 eV, and without phonons nothing is absorbed between the two.", "The transition across r²SCAN's least direct gap, at a point near k = (−0.17, 0.47, 0.44), is weak: its Kane energy 2|p|²/m is 0.57 eV, as a mean over polarisations. The first transition at that point whose mean Kane energy is 1 eV or more lies 1.96 eV higher.", "Some polarisation reaches 1 per μm at 5.34 eV, and at 5.54 eV all of them do, a spread of 0.20 eV. The first polarisation lies at 44° from b and the last at 47° from c, 88° apart.", "Up to 12 eV, the mean ε₂, smoothed by 0.1 eV, has a peak of 4.6 at 8.8 eV.", "Spin–orbit coupling, which is left out, narrows the least direct gap by 0.47 eV, and may move the onsets by as much."]}, "run_times": {"this_property": ["HSE06 single point with band energies (19 atoms, 24 k-points, bands at 8 k-points): 46 s on 16 vCPUs (Intel Xeon).", "r²SCAN single point with independent-particle optics (19 atoms, 72 k-points, 36-point k-mesh for the optics, 134 bands, k·p interpolation between the k-points): 68 s on 16 vCPUs (Intel Xeon).", "r²SCAN single point with independent-particle optics (19 atoms, 72 k-points, 1 k-point for the optics, 33 empty bands): 22 s on 16 vCPUs (Intel Xeon).", "Together these used 36 vCPU-minutes."]}}